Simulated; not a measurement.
{"formula": "CuCo4GaS8", "space_group": "F-43m", "property": "spin–orbit splittings at the band edges", "method": {"name": "r²SCAN with spin–orbit coupling", "program": "dft", "known_error": "In our tests on 11 semiconductors with no atom heavier than tellurium, r²SCAN's split-off energies were typically 5% under the measured ones (in Carrier and Wei, arXiv:cond-mat/0403409), while its gaps are usually too narrow, and its spin splittings have had only one test against measurement (Sakano et al., arXiv:1205.3005)."}, "notes": ["The bands, and so the gap, were made self-consistent with spin–orbit coupling, with no atom moved.", "Coordinates of k are in the reciprocal axes of the conventional cell.", "The remaining notes are on the crystal's structure and ground state.", "r²SCAN puts Cu's and Ag's filled d levels too high, so such a compound's gap is typically 0.6 to 1.1 eV too narrow, and can close."], "structure": {"cell": {"a": 9.534}, "sites": [["Cu", "4a", 0, 0, 0], ["Co", "16e", 0.6277, 0.6277, 0.6277], ["Ga", "4c", 0.25, 0.25, 0.25], ["S", "16e", 0.3886, 0.3886, 0.3886], ["S", "16e", 0.8615, 0.8615, 0.8615]], "relaxed_in": "r²SCAN", "starting_structure": "a guess, made by putting other elements into another crystal's structure, and relaxing or resizing it with learned potentials"}, "values": {"r²SCAN_gap_without_the_coupling_eV": 0.9, "r²SCAN_gap_with_the_coupling_eV": 0.87, "valence_top_at": "near k = (0.33, 0.03, 0.01)", "conduction_bottom_at": "near k = (1, 0.1, 0.1)", "valence_spin_splitting_meV": 3, "conduction_spin_splitting_meV": 11}, "ground_state": {"method": "r²SCAN", "program": "dft", "energy_above_hull_meV_per_atom": 0, "magnetic_order": "none"}, "notes_on_the_results": {"notes": ["Without the coupling, neither edge is a threefold level that lies clear of the other bands, so no split-off energy is given.", "Spins at the valence edge: the band's two branches lie 2.8 meV apart. The edge is a valley away from the k-points at which time reversal makes them meet, so it has no linear coefficient.", "Spins at the conduction edge: the band's two branches lie 11 meV apart. The edge lies 0.097 Å⁻¹ from X, where time reversal makes them meet, and 20 meV lower than the band there. That is more than the splitting, so the edge has been moved by something else, and no linear coefficient describes it. Close to X the band's branches part by 2αk, with α of 0.30 eV Å across [1 0 0] and next to nothing along it, which doesn't count as the edge's."]}, "run_times": {"this_property": ["r²SCAN+SOC single point with band energies (14 atoms, 4×4×4 k-mesh, with a search for the band edges over many further k-points): 28 s on 16 vCPUs (AMD EPYC)."]}}